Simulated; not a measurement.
{"formula": "Li2Mo(PO4)2", "space_group": "Cc", "property": "band gap", "method": {"name": "HSE06, without phonons or spin–orbit coupling", "program": "dft", "known_error": "In our one test on a magnet of a 4d or 5d metal HSE06's gap was about 2 eV wider than the measured one, and in 44 magnetic insulators of 3d metals it missed by 0.7 eV on average."}, "notes": ["An atomic sphere holds only a third to three quarters of a 4d or 5d ion's spin.", "Coordinates of k are in the reciprocal axes of the conventional cell.", "The remaining notes are on the crystal's structure and ground state.", "The gap in r²SCAN+U may be too narrow, but a U on Mo or W can also open a gap in a crystal that is really a metal.", "r²SCAN+U can choose the wrong magnetic order, or give one to a crystal that really has none."], "caution": "Some of these results are doubtful; see the notes after them.", "values": {"band_gap_eV": 1.9, "gap_type": "direct", "valence_top_at": "zone-boundary point k = (1, 0, 0)", "conduction_bottom_at": "zone-boundary point k = (1, 0, 0)", "least_direct_gap_eV": 1.9, "sizes_of_the_largest_moments_within_atomic_spheres_μB": {"Mo": 1.08}}, "structure": {"cell": {"a": 8.968, "b": 4.825, "c": 15.644, "beta": 98.19}, "sites": [["Li", "4a", 0, 0.1678, 0], ["Li", "4a", 0.1806, 0.2181, 0.3857], ["Mo", "4a", 0.1341, 0.2879, 0.1943], ["P", "4a", 0.2819, 0.1905, 0.5863], ["P", "4a", 0.4891, 0.267, 0.3022], ["O", "4a", 0.0266, 0.0455, 0.729], ["O", "4a", 0.0392, 0.0994, 0.8888], ["O", "4a", 0.0781, 0.4893, 0.2971], ["O", "4a", 0.1747, 0.0624, 0.0891], ["O", "4a", 0.2442, 0.3986, 0.6545], ["O", "4a", 0.2692, 0.3128, 0.4969], ["O", "4a", 0.3204, 0.1908, 0.2882], ["O", "4a", 0.446, 0.0911, 0.6109]], "relaxed_in": "r²SCAN+U (U = 2.7 eV on Mo)", "starting_structure": "a calculated one from the Alexandria database"}, "ground_state": {"method": "r²SCAN+U", "program": "dft", "energy_above_hull_meV_per_atom": 24, "band_gap_eV": 1.49, "magnetic_order": "ferromagnetic", "kind_of_order_is_decided_in_this_method": false}, "notes_on_the_results": {"notes": ["Both edges belong to the majority spin.", "HSE06 can hold up moments and open a false gap in a compound of a 4d or 5d metal that is really a metal, as many ruthenates and molybdates are.", "The remaining notes are on the crystal's structure and ground state.", "The magnetic order is undecided, since the lowest states are too close to rank with confidence."]}, "run_times": {"this_property": ["HSE06 single point with band energies, 2 runs (26 atoms, 30 k-points, bands at 4 k-points, spin-polarised): 1.9 to 2.7 min each on 16 vCPUs (Intel Xeon).", "PBEsol+U single point, 2 runs (26 atoms, 9 k-points, spin-polarised): 17 to 18 s each on 4 vCPUs (Intel Xeon).", "PBEsol+U search for the lowest filling of the orbitals (26 atoms, 9 k-points, spin-polarised, light settings): 3.0 min on 4 vCPUs (Intel Xeon).", "Together these used 87 vCPU-minutes."]}}